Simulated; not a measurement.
{"formula": "Au3Zn4", "space_group": "R-3m", "property": "orbital make-up of the electronic states", "method": {"name": "r²SCAN, with Löwdin's projections of the states", "program": "our DFT code", "known_error": "In our tests on 61 crystals, our DFT code and VASP agreed within 0.05 eV on a centre and 1 point on a share nine times in ten, but another choice of orbitals often changes a share by 10 to 60% of itself, and typically moves a centre by 0.1 eV, or by 0.3 for an early metal's d and 0.7 for a metal's p."}, "notes": ["Our DFT code projects the states on free atoms' orbitals, made orthogonal by Löwdin's method, and our own script averages over energy, so counts and shares are approximate.", "A shell's centre is the mean energy of the middle 80% of its filled states, over all its element's atoms, and its marks are the means around their 10% and 90% points. Its count includes its share of the bonds, so a formally empty shell has one too.", "In our tests against measurement (in arXiv:1505.05245 and arXiv:2007.11150), r²SCAN put the d states of Zn and Cd 1.6 to 3.2 eV too high.", "Energies are from the Fermi level, and states are counted down to −12 eV, or −17 for Zn 3d. A shell may have gaps between its marks, so its centre is a mean and needn't be a level. Weight in a distant band can pull a mark far out, and the centre too.", "Densities of states are of both spins, and are converged to about 5%, except beside narrow peaks and in dips. Those at the Fermi level are averaged over about 0.1 eV, so beside a steep edge they take in its tail.", "These states are calculated without spin–orbit coupling, which would split Au 5d."], "caution": "Some of these results are doubtful; see the notes after them.", "structure": {"cell": {"a": 4.368, "c": 21.203}, "sites": [["Au", "3a", 0, 0, 0], ["Au", "6c", 0, 0, 0.2481], ["Zn", "6c", 0, 0, 0.1282], ["Zn", "6c", 0, 0, 0.3807]], "relaxed_in": "r²SCAN", "starting_structure": "a calculated one from the Alexandria database"}, "values": {"filled_shells": {"Au 5d": {"electrons_per_atom": 9.8, "centre_eV": -5.24, "lower_mark_eV": -7.4, "upper_mark_eV": -3.9}, "Zn 3d": {"electrons_per_atom": 10.0, "centre_eV": -7.7, "lower_mark_eV": -8.2, "upper_mark_eV": -6.6}}, "states_at_the_fermi_level_per_eV_per_atom": 0.26, "mean_states_per_eV_per_atom_in_ranges_from_the_fermi_level": {"−1.5 to 0 eV": 0.27, "−0.3 to 0 eV": 0.27, "0 to 0.3 eV": 0.24, "0 to 1.5 eV": 0.25}, "shares_at_the_fermi_level_percent": {"Au 5d": 10, "Zn 3d": 1, "the rest": 89}, "states_at_the_fermi_level_per_eV_per_atom_of_its_element": {"Au 5d": 0.062, "Zn 3d": 0.005}}, "ground_state": {"method": "r²SCAN", "program": "our DFT code", "energy_above_hull_meV_per_atom": 8, "magnetic_order": "none"}, "notes_on_the_results": {"notes": ["Within 1.5 eV of the Fermi level the density of states, per eV and atom and averaged over about 0.1 eV, is highest (0.30) at −1.25 eV. Within 1.5 eV of the Fermi level it is lowest (0.23) at +0.20 eV.", "The rest of the states lies in shells that aren't named, such as most elements' outer s, or in no orbital, as between the atoms. At the Fermi level it is so large that the named shells are a poor description. Most metals' empty p shells aren't projected on, so their neighbours' counts and shares take in part of that weight."]}, "run_times": {"this_property": ["Our DFT code, r²SCAN single point with density of states (7 atoms, 10×10×10 k-mesh, 18×18×18 k-mesh for the density of states): 21 s on 16 vCPUs (AMD EPYC)."]}}